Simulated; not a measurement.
{"formula": "Zn2AlAsO6", "space_group": "C2/c", "property": "orbital make-up of the electronic states", "method": {"name": "r²SCAN, with Löwdin's projections of the states", "program": "our DFT code", "known_error": "In our tests on 61 crystals, our DFT code and VASP agreed within 0.05 eV on a centre and 1 point on a share nine times in ten, but another choice of orbitals often changes a share by 10 to 60% of itself, and typically moves a centre by 0.1 eV, or by 0.3 for an early metal's d and 0.7 for a metal's p."}, "notes": ["Our DFT code projects the states on free atoms' orbitals, made orthogonal by Löwdin's method, and our own script averages over energy, so counts and shares are approximate.", "A shell's centre is the mean energy of the middle 80% of its filled states, over all its element's atoms, and its marks are the means around their 10% and 90% points. Its count includes its share of the bonds, so a formally empty shell has one too.", "What a shell has below the lowest energy that is counted, as in the 2s bands of N, O and F, is left out, so its count can be short.", "In our tests against measurement (in arXiv:1505.05245 and arXiv:2007.11150), r²SCAN put the d states of Zn and Cd 1.6 to 3.2 eV too high.", "Energies are from the valence-band top, and states are counted down to −12 eV, or −17 for Zn 3d and As 4s. A shell may have gaps between its marks, so its centre is a mean and needn't be a level. Weight in a distant band can pull a mark far out, and the centre too.", "The shares of the highest filled and the lowest empty state are means over any states that are degenerate with them. Those within 0.3 eV can differ, since a flatter band nearby can outweigh that state.", "The remaining notes are on the crystal's structure and ground state.", "The gap in r²SCAN is typically 20 to 30% too narrow, by our tests."], "caution": "Some of these results are doubtful; see the notes after them.", "structure": {"cell": {"a": 9.525, "b": 8.597, "c": 4.989, "beta": 97.34}, "sites": [["Zn", "8f", 0.1886, 0.0986, 0.2906], ["Al", "4e", 0, 0.4146, 0.25], ["As", "4e", 0, 0.7623, 0.25], ["O", "8f", 0.1003, 0.2667, 0.0804], ["O", "8f", 0.1033, 0.4153, 0.6149], ["O", "8f", 0.1238, 0.105, 0.6459]], "relaxed_in": "r²SCAN", "starting_structure": "a calculated one from the Alexandria database"}, "values": {"filled_shells": {"Zn 3d": {"electrons_per_atom": 9.9, "centre_eV": -4.1, "lower_mark_eV": -5.4, "upper_mark_eV": -1.9}, "Al 3p": {"electrons_per_atom": 0.6, "centre_eV": -4.16, "lower_mark_eV": -6.4, "upper_mark_eV": -1.9}, "As 4s": {"electrons_per_atom": 0.7, "centre_eV": -9.52, "lower_mark_eV": -9.8, "upper_mark_eV": -6.9}, "As 4p": {"electrons_per_atom": 1.2, "centre_eV": -5.54, "lower_mark_eV": -6.5, "upper_mark_eV": -2.9}, "O 2p": {"electrons_per_atom": 5.2, "centre_eV": -2.86, "lower_mark_eV": -6.4, "upper_mark_eV": -0.4}}, "shares_within_0.3_eV_of_the_valence_band_top_percent": {"O 2p": 89, "Zn 3d": 9, "the rest": 2}, "shares_within_0.3_eV_of_the_conduction_band_bottom_percent": {"As 4s": 17, "O 2p": 16, "the rest": 66}, "shares_of_the_highest_filled_state_percent": {"O 2p": 90, "Zn 3d": 8, "the rest": 1}, "shares_of_the_lowest_empty_state_percent": {"As 4s": 17, "O 2p": 11, "the rest": 71}}, "ground_state": {"method": "r²SCAN", "program": "our DFT code", "energy_above_hull_meV_per_atom": 41, "magnetic_order": "none"}, "notes_on_the_results": {"notes": ["The rest of the states lies in shells that aren't named, such as most elements' outer s, or in no orbital, as between the atoms. At the conduction-band bottom it is so large that the named shells are a poor description. Most metals' empty p shells aren't projected on, so their neighbours' counts and shares take in part of that weight."]}, "run_times": {"this_property": ["Our DFT code, r²SCAN single point with density of states (20 atoms, 80 k-points, 891-point k-mesh for the density of states): 23 s on 16 vCPUs (AMD EPYC)."]}}